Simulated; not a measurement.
{"formula": "Na2ZnPd2O6", "space_group": "C2/m", "property": "Bader charges", "method": {"name": "r²SCAN, with Bader's analysis of the density", "program": "our DFT code", "known_error": "In our tests on over 100 crystals, our DFT code's and VASP's mean charges of an element differed by 0.01 e in the median, and by about 0.3 e at most, in perchlorates, where our DFT code's match a calculation with all the electrons."}, "notes": ["A Bader charge is not an oxidation state: in a salt it's usually smaller, and in an alloy it also counts how the atoms share the space.", "Our own script averages the atoms' charges, and gives any maximum of the density on a bond between two like atoms of a non-metal or metalloid to those atoms.", "The remaining notes are on the crystal's structure and ground state.", "The gap of an oxide of Zn, Cd, In or tetravalent Sn in r²SCAN is often half the real one."], "structure": {"cell": {"a": 5.224, "b": 9.189, "c": 5.647, "beta": 107.57}, "sites": [["Na", "4g", 0, 0.1625, 0], ["Zn", "2c", 0, 0, 0.5], ["Pd", "4h", 0, 0.3346, 0.5], ["O", "4i", 0.275, 0, 0.3059], ["O", "8j", 0.2349, 0.1763, 0.6963]], "relaxed_in": "r²SCAN", "starting_structure": "a calculated one from the Alexandria database"}, "values": {"mean_charges_e": {"Na": 0.88, "Zn": 1.33, "Pd": 1.45, "O": -1.0}, "mean_basin_volumes_Å3": {"Na": 8.1, "Zn": 8.9, "Pd": 11.2, "O": 13.6}}, "ground_state": {"method": "r²SCAN", "program": "our DFT code", "energy_above_hull_meV_per_atom": 0, "magnetic_order": "none"}, "run_times": {"this_property": ["Our DFT code, r²SCAN single point with Bader charges (11 atoms, 288 k-points): 16 s on 4 vCPUs (AMD EPYC)."]}}